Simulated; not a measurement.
{"property": "core-level binding energies and their shifts (XPS)", "surface": "bare amorphous Al₂O₃", "species": "SiH2Cl2 (dichlorosilane), after a reaction on the surface. It is split into ClH2Si (bonded to the surface's O) and Cl (bonded to the surface's Al). Within the adsorbate 1 Si–Cl bond opened.", "structure_from": "r²SCAN+rVV10 in our DFT code relaxed it, after a search with a learned potential. That search was for the whole adsorbate and met this product on the way, so other products may lie lower, and the barrier to it wasn't calculated. In that functional it lies at -2.54 eV from the clean slab and the free adsorbate.", "series": ["Core levels of the products of the adsorption of the chlorosilanes on bare amorphous Al₂O₃, changing the number of Cl", "Core levels of the products of the adsorption of SiH2Cl2 on bare Al₂O₃, changing its form and face", "Core levels of the products of the adsorption of SiH2Cl2 on amorphous Al₂O₃, changing how the surface is ended"], "slab": "The slab was cut from a glass that the learned potential PET-MAD-S 1.6 quenched from the melt, and that r²SCAN+rVV10 relaxed to zero stress. Its lower part is held, and carries three split water molecules. That potential placed the water, and annealed the slab, and r²SCAN+rVV10 then chose among several forms. Here its cell has 36 Al, 57 O, 8 H, Si and 2 Cl in all, on 1.11 nm², which makes 0.90 of the added species per nm². This is one patch of 1.1 nm² of one glass, whose sites differ from each other and from other patches'.", "definition": "A binding energy is the energy that takes one electron out of that atom's core shell, with the other electrons relaxed and the nuclei held, as in the main line of an X-ray photoelectron spectrum (XPS). It counts from the clean face's vacuum level, with the substrate's own lines held where they are on the clean face, as spectra are aligned in practice. A measured spectrum counts from the sample's Fermi level, and so lies several eV lower, so it's the distances between the lines here, the substrate's included, that compare with one. A shift is this line less the other, so that a positive one is a higher binding energy. Its initial-state part is the change in the depth of the shell's Kohn–Sham level without a hole, and its final-state part is the rest, which is negative where the hole is better screened. Satellites, multiplets and vibrations are left out.", "method": "Plane-wave PAW DFT in VASP 6.6.1, in r²SCAN, HSE06 and PBEsol, all on that one structure, with a cutoff of 450 eV, real-space projectors, Gaussian smearing of 0.05 eV, the Γ point, and the Coulomb kernel cut off across the vacuum. The PAW files are Al_GW, O, H, Si_GW and Cl_GW. Each energy is the difference of two self-consistent total energies, with and without the hole (ΔSCF). The hole is spherical and has no spin, and the rest of the core is frozen. The runs have no spin. The electron leaves the slab. Our own classical correction turns the thin slab, with a hole in every cell, into a thick solid with one hole. It treats the hole as a charge in a layered dielectric (after Komsa and Pasquarello, Phys. Rev. Lett. 110, 095505, 2013), whose permittivity is the slab's own answer to a field in r²SCAN. With a hole the bands' fillings are held, with few or no empty bands, so VASP's warnings of too few bands and of their order are expected. The energy is minimised until a step gains under 3 meV, or for at most 16 steps (twice, if those still gain over 30), in PBEsol from the ground state's orbitals, and then in each other functional from the last one's. That aims at the state which grows out of the ground state, though where the hole pulls an empty level down, electrons can drift into it. Charges are Bader's, from critic2, and count the hole's own. They're only a rough guide to a shift, since a hole makes its atom's basin swell, and the border between two atoms of one element moves easily. So a species' gain of Bader electrons overstates what the hole draws from the slab, most of all where its atom is bonded to the surface. A bond here is a distance within about 0.4 Å of the sum of two covalent radii. For H that is 0.3 Å, so a line's fragment may be named without an H that bridges to the surface.", "scale": "The calculation gives only differences, so each functional is made to match one measured line of each element, which no shift depends on: Si 2p3/2 at 107.1 eV in SiH4 gas (our estimate from the 107.3 eV that Ozaki et al., 2016 give for Si 2p, which we take for the doublet's centre); Cl 2p3/2 at 207.39 eV in HCl gas (as given by Beach, 1985); O 1s at 539.9 eV in H2O gas (as given by Ozaki et al., 2016); Al 2p3/2 at 72.7 eV from the Fermi level in aluminium (as given by Preobrajenski et al., 2021), with HSE06 made to match r²SCAN on AlCl3 gas instead. ", "known_errors": "Our lab check was on OH, water and small molecules on oxides, half of them on TiO₂. r²SCAN missed 14 measured shifts between two lines of one element in one sample by 0.30 eV on average, or 11% of their mean size (HSE06 by 0.31 eV and PBEsol by 0.29 eV), and by 1.1 at most, and had the right sign in 14 of the 14 of 0.2 eV or more. It missed 4 distances between lines of unlike elements by 0.34 eV on average, or 0.16% (HSE06 by 0.26 eV and PBEsol by 0.53 eV), and by 0.5 at most. That met our own marks. It had no case like this one, with such a species on this sort of substrate, so these values' errors may be larger. The scale of Al is set in a metallic crystal, and carries over to other materials less well. On such scales r²SCAN's binding energies of gases were off from measurements by -0.1 to +0.1 eV for Sn, -1.2 to -0.3 eV for Ti, -1.1 to -0.3 eV for Cr, +0.3 to +0.4 eV for Fe and +0.2 to +0.9 eV for Co (at most 0.3%), and no other element was tested. A distance between such a line and another element's has that error too, and shifts between like compounds should be surer. On the molecules by which we chose the PAW files, r²SCAN's shifts differed on average from those of all-electron PySCF, whose whole core relaxes, by 0.18 eV for Si (7%; 6 molecules; 0.11 eV in the final-state part alone), 0.09 eV for Cl (3%; 7 molecules; 0.03 eV in the final-state part alone), 0.03 eV for O (2%; 8 molecules; 0.05 eV in the final-state part alone) and 0.15 eV for Al (6%; 6 molecules; 0.09 eV in the final-state part alone). In tests on a few insulators and semiconductors, a line moved by 0.03 eV on average and 0.16 at most with the holes twice as far apart, at the same coverage (21 holes, in PBEsol); by 0.03 eV on average and 0.10 at most with a thicker slab (9 holes, in PBEsol); by 0.01 eV on average and 0.08 at most with a finer k-mesh (15 holes, in PBEsol); by 0.03 eV on average and 0.13 at most with a cutoff of 600 eV and exact projectors (9 holes, in r²SCAN). Between our thin slabs of one compound, the distance of the substrate's own lines from each other varies by up to about 0.4 eV (0.7 in SrTiO₃). No shift of a surface species from a free molecule was checked against measurements, and such a one also has the error of the face's vacuum level. The lines are for this coverage, and include the field of the species in the other cells. In three PBEsol tests outside metals, a quarter of the coverage moved a line by 0.14 to 0.37 eV, or 14 to 27% of the species' change to the vacuum level. A line also depends on its structure: bonds 0.02 Å shorter moved one molecule's Hf 4f by 0.22 eV.", "substrate": {"about": "Its own lines are of a hole on one atom near the clean slab's middle, which is only 4 Å under its outermost atoms, moved by their initial-state shifts to the mean of that element's atoms there.", "binding_energy_eV": {"Al 2p3/2": {"r²SCAN": 80.01, "HSE06": 79.96, "PBEsol": 79.77}, "O 1s": {"r²SCAN": 536.87, "HSE06": 536.83, "PBEsol": 536.89}}, "standard_deviation_of_those_atoms'_levels_in_r²SCAN_eV": {"Al": 0.31, "O": 0.49}, "electronic_permittivity_in_the_slab's_middle_in_r²SCAN": 2.8, "change_of_the_vacuum_level_from_the_clean_face's_in_r²SCAN_eV": 0.15}, "lines": [{"line": "Si 2p3/2", "atom": "Si1", "which_is": "Si in ClH2Si, bonded to 2 H and Cl, and to O of the surface", "atoms_like_it_with_itself": 1, "bond_lengths_ang": {"H": [1.47, 1.47], "Cl": [2.06], "surface O": [1.66]}, "height_over_the_clean_face's_outermost_heavy_atom_ang": 1.3, "binding_energy_eV": {"r²SCAN": 108.16, "HSE06": 108.2, "PBEsol": 108.0}, "shifts": [{"from": "free SiH2Cl2's Si bonded to 2 H and 2 Cl", "eV": {"r²SCAN": -0.69, "HSE06": -0.68, "PBEsol": -0.74}, "initial-state_part_in_r²SCAN_eV": 0.07, "final-state_part_in_r²SCAN_eV": -0.76}], "in_r²SCAN": {"bader_charge_without_and_with_the_hole_e": [2.83, 2.33], "species'_gain_of_bader_electrons_with_the_hole": 0.25, "correction_for_the_hole's_images_already_included_eV": 3.01}}, {"line": "Cl 2p3/2", "atom": "Cl2", "which_is": "Cl, bonded to Al of the surface", "atoms_like_it_with_itself": 1, "bond_lengths_ang": {"surface Al": [2.12]}, "height_over_the_clean_face's_outermost_heavy_atom_ang": 1.8, "binding_energy_eV": {"r²SCAN": 204.34, "HSE06": 204.33, "PBEsol": 204.35}, "shifts": [{"from": "free SiH2Cl2's Cl bonded to Si", "eV": {"r²SCAN": -2.11, "HSE06": -2.1, "PBEsol": -2.1}, "initial-state_part_in_r²SCAN_eV": -1.26, "final-state_part_in_r²SCAN_eV": -0.85}], "in_r²SCAN": {"bader_charge_without_and_with_the_hole_e": [-0.82, 0.03], "species'_gain_of_bader_electrons_with_the_hole": 0.13, "correction_for_the_hole's_images_already_included_eV": 3.03}}, {"line": "Cl 2p3/2", "atom": "Cl3", "which_is": "Cl in ClH2Si, bonded to Si", "atoms_like_it_with_itself": 1, "bond_lengths_ang": {"Si": [2.06]}, "height_over_the_clean_face's_outermost_heavy_atom_ang": 1.9, "binding_energy_eV": {"r²SCAN": 205.97, "HSE06": 205.95, "PBEsol": 205.91}, "shifts": [{"from": "free SiH2Cl2's Cl bonded to Si", "eV": {"r²SCAN": -0.49, "HSE06": -0.49, "PBEsol": -0.54}, "initial-state_part_in_r²SCAN_eV": 0.39, "final-state_part_in_r²SCAN_eV": -0.88}], "in_r²SCAN": {"bader_charge_without_and_with_the_hole_e": [-0.76, 0.04], "species'_gain_of_bader_electrons_with_the_hole": 0.11, "correction_for_the_hole's_images_already_included_eV": 3.06}}, {"line": "O 1s", "atom": "O4", "which_is": "surface O bonded to 2 Al, and to Si of the species", "atoms_like_it_with_itself": 1, "bond_lengths_ang": {"Al": [1.83, 1.98], "species Si": [1.66]}, "height_over_the_clean_face's_outermost_heavy_atom_ang": 0.1, "binding_energy_eV": {"r²SCAN": 538.17, "HSE06": 538.12, "PBEsol": 538.16}, "shifts": [{"from": "the substrate's own line", "eV": {"r²SCAN": 1.3, "HSE06": 1.29, "PBEsol": 1.27}, "initial-state_part_in_r²SCAN_eV": 1.13, "final-state_part_in_r²SCAN_eV": 0.17}], "in_r²SCAN": {"bader_charge_without_and_with_the_hole_e": [-1.66, -0.95], "correction_for_the_hole's_images_already_included_eV": 2.88}}, {"line": "Al 2p3/2", "atom": "Al5", "which_is": "surface Al bonded to 3 O, and to Cl of the species", "atoms_like_it_with_itself": 1, "bond_lengths_ang": {"O": [1.71, 1.78, 1.83], "species Cl": [2.12]}, "height_over_the_clean_face's_outermost_heavy_atom_ang": -0.1, "binding_energy_eV": {"r²SCAN": 79.92, "HSE06": 79.88, "PBEsol": 79.72}, "shifts": [{"from": "the substrate's own line", "eV": {"r²SCAN": -0.09, "HSE06": -0.09, "PBEsol": -0.05}, "initial-state_part_in_r²SCAN_eV": -0.29, "final-state_part_in_r²SCAN_eV": 0.2}], "in_r²SCAN": {"bader_charge_without_and_with_the_hole_e": [2.46, 2.87], "correction_for_the_hole's_images_already_included_eV": 2.85}}], "agreement_of_the_functionals": {"shifts_whose_sign_they_agree_on": 4, "shifts_whose_sign_they_disagree_on": 0, "other_shifts_within_0.1_eV_of_zero_in_one_or_more": 1, "their_mean_span": "0.04 eV, or 4% of the shifts' mean size"}, "clean_face's_top_atoms'_binding_energies_in_r²SCAN_eV": ["O bonded to 3 Al, 0.7 Å deep: 536.45", "O bonded to 3 Al, 1.3 Å deep: 537.56", "Al bonded to 4 O, 1.8 Å deep: 80.06", "O bonded to 2 Al, 1.2 Å deep: 535.84", "O bonded to 2 Al, 0.9 Å deep: 536.95", "Al bonded to 5 O, 0.9 Å deep: 79.80", "Al bonded to 5 O, 2.2 Å deep: 80.39", "Al bonded to 3 O, 0.5 Å deep: 79.98"], "structure": {"about": "In Å, with z along the outward normal. The atoms with lines are numbered, and the rest of the species and the slab's nearest atoms follow.", "cell_ang": [[10.363, 0.0, 0.0], [-0.074, 10.699, 0.0], [0.0, 0.0, 23.0]], "atoms": ["Si1 0.00 0.00 0.00", "Cl2 3.37 -1.37 0.50", "Cl3 -1.41 -1.39 0.56", "O4 0.80 -0.72 -1.27", "Al5 2.62 -0.77 -1.40", "H 0.92 0.25 1.12", "H -0.70 1.22 -0.45", "O 3.40 0.59 -2.07", "O 3.05 -2.00 -2.60", "Al -0.35 -1.91 -2.35", "O -1.53 -0.49 -2.56", "O 0.68 -3.30 -1.98", "O 0.52 -1.72 -3.90", "O -1.76 2.28 -2.84", "Al 4.74 -2.17 -3.02", "Al 1.89 -2.92 -3.54", "Al 4.98 0.83 -2.69", "Al -1.11 0.78 -3.62", "O 0.52 1.50 -3.62", "Al -0.24 3.07 -3.27", "O 5.86 -0.82 -2.52", "O -1.94 -2.91 -2.53"]}, "run_times": ["the ground state of a slab in VASP, in PBEsol and then r²SCAN and then HSE06, with its answer to a field (104 atoms): 617 s on 16 vCPUs (AMD EPYC).", "a core hole of a slab in VASP, in PBEsol and then r²SCAN and then HSE06, 5 runs (104 atoms): 313 to 480 s each on 16 vCPUs (AMD EPYC, Intel Xeon)."]}